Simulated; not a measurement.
{"formula": "BaNiF6", "space_group": "R-3m", "property": "effective masses", "method": {"name": "r²SCAN+U without spin–orbit coupling or phonons, as the bare bands' conductivity masses, averaged over each edge's carriers at 300 K", "program": "The DFT code and BoltzTraP2 26.3.1"}, "notes": ["A carrier's mass is the harmonic mean over directions.", "The distance to the next band is the least at one k-point, among the states within 0.1 eV of the edge.", "Coordinates of k are in the reciprocal axes of the conventional cell.", "The remaining notes are on the crystal's structure and ground state.", "A crystal with this formula and space group has been made, but this one began from another, predicted structure, and needn't have the same arrangement of atoms.", "In a compound of low-spin Fe, Co or Ni without moments, the gap in r²SCAN+U can be too wide as well as too narrow."], "caution": "Some of these results are doubtful; see the notes after them.", "values": {"electron_mass_mₑ": 3.6, "electron_masses_by_direction_mₑ": {"in the ab plane": 2.6, "along c": 14}, "electron_density_of_states_mass_mₑ": 8.5, "effective_density_of_conduction_states_at_300_K_per_cm3": 6.3e+20, "conduction_bottom_at": "zone-boundary point k = (0, 0.5, 1)", "distance_to_the_next_conduction_band_eV": 0.25, "hole_mass_mₑ": 4.5, "hole_masses_by_direction_mₑ": {"in the ab plane": 6.2, "along c": 3.0}, "hole_density_of_states_mass_mₑ": 11, "effective_density_of_valence_states_at_300_K_per_cm3": 9.3e+20, "valence_top_at": "zone-boundary point k = (0, 0, 1.5)", "distance_to_the_next_valence_band_eV": 0.0}, "structure": {"cell": {"a": 5.173, "c": 14.16}, "sites": [["Ba", "3a", 0, 0, 0], ["Ni", "3b", 0, 0, 0.5], ["F", "18h", 0.1602, 0.8398, 0.427]], "relaxed_in": "r²SCAN+U (U = 2.4 eV on Ni)", "starting_structure": "a calculated one from the Alexandria database"}, "ground_state": {"method": "r²SCAN+U", "program": "dft", "energy_above_hull_meV_per_atom": 27, "magnetic_order": "none"}, "notes_on_the_results": {"notes": ["Two bands meet at the valence top, to within 5 meV.", "The remaining notes are on the crystal's structure and ground state.", "The crystal lies 27 meV per atom above another structure of this formula, one from the Materials Project in space group R-3m too but with its atoms arranged differently."], "on_the_method": {"known_error": "We have no test on bands as narrow as its electrons' and holes', whose masses depend strongly on the functional and the U, and whose real carriers often hop as small polarons."}}, "run_times": {"this_property": ["r²SCAN+U single point with band energies, 2 runs (8 atoms, 7×7×7 k-mesh): 9 s (bands at 126 k-points) and 10 s (bands at 55 k-points) on 4 vCPUs (Intel Xeon).", "r²SCAN+U single point with band energies, 3 runs (8 atoms, 7×7×7 k-mesh): from 5 s (bands at 286 k-points) to 7 s (bands at 320 k-points) on 16 vCPUs (AMD EPYC), summing to 18 s.", "BoltzTraP2, band interpolation and Boltzmann transport (8 atoms, 7 bands, 431 irreducible k-points): 10 s on 4 vCPUs (Intel Xeon).", "Together these used 6.7 vCPU-minutes."]}}